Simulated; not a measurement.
{"material": "amorphous SiO₂/largely crystalline HfO₂ with an oxide layer of 50% La and 50% Li", "family": "dipole layers between amorphous silica and largely crystalline hafnia", "design": {"dopant": "La", "codopant": "Li", "share": 50}, "added_cations_1e14_per_cm2": {"La": 3.63, "Li": 3.63}, "method": "Learned potentials made this structure. NEP89 quenched the two films, and PET-MAD relaxed them, and then, with every mass set to 25 u, melted the middle of the stack at 5000 K, held it at 3200 K for 4.5 ps, cooled it to 1400 K in 9 ps and then to 100 K, and relaxed it. r²SCAN at 500 eV (PAW, Γ point, dipole correction) then relaxed it for up to 12 steps, towards 0.12 eV/Å. Atoms tagged 0 stayed where the potentials put them, and those tagged 2 moved as one body. The undoped stacks' and crystalline oxides' values were calculated beforehand in the DFT code, with the same PAW files. A threshold shift is the vacuum step of a blank, which is the same stack with a layer of HfO₂, less this stack's.", "check_against_measurements": "This method missed its check: for six elements, differences between mean shifts were 0.32 V off, where 0.25 was allowed and predicting no change gives 0.44. That supports a large change's direction, and not its size. The other quantities are unchecked. No measured shift was compared for Li.", "limits": "There is no silicon channel, gate metal or fixed charge, and the layer was put at the interface by hand. The potentials have no explicit long-range electrostatics. PET-MAD's energies favour large dipoles more than r²SCAN's do, so it probably exaggerates differences between layers. The slab's free faces can set its gap. The melt's height is fixed by an assumed volume for each oxide, which the added thickness mostly repeats.", "note": "This is one small glass. Its step scatters from glass to glass by 0.6 to 1.2 V, depending on the layer, so only the mean of many is a prediction. A state's shares are as the DFT code divides it among the atoms, and another division would give other shares.", "zero_of_the_shifts": "The blank only adds HfO₂ to HfO₂, which should shift nothing, yet its vacuum step lies 0.26 ± 0.05 V from that of the stack with no layer, for an unknown cause. So the zero of these shifts is unsure by about that much, and those from the blank were mostly more negative than the measured ones.", "threshold_shift_of_all_cells_V": {"mean": -0.989, "standard_error": 0.079, "cells": 128, "mean_from_the_stack_with_no_layer": -0.724}, "r2SCAN": {"vacuum_step_hafnia_less_silica_eV": -0.846, "slab_gap_eV": 4.237, "highest_filled_state_shares": {"Si": 0.0, "O": 0.95, "Hf": 0.04, "Li": 0.0, "La": 0.0}, "lowest_empty_state_shares": {"Si": 0.0, "O": 0.38, "Hf": 0.62, "Li": 0.0, "La": 0.0}, "threshold_shift_V": -1.175, "largest_force_left_eV_per_angstrom": 0.096, "dopants": {"La": {"effective_coordination_number": 5.27, "oxygen_bond_angstrom": 2.435, "share_of_its_oxygens_on_Si": 1.0, "share_of_its_oxygens_on_Hf": 0.24}, "Li": {"effective_coordination_number": 2.97, "oxygen_bond_angstrom": 1.954, "share_of_its_oxygens_on_Si": 1.0, "share_of_its_oxygens_on_Hf": 0.33}}, "Si_O_Si_bridges": 37, "oxygens_on_one_Si": 23, "O_O_bonds": 0}, "structure_from_the_learned_potentials": {"cell_angstrom": [10.5, 10.5, 28.0], "elements": "Si O O Si O O Si O O O O O O O O O O O Si Si O Si O O O O Si Si O O Si O O Si Si O Si O Si Si O O O O Si Si O O O O O O O Si Si O O O Si Si Si O O Si O O O Si O O O Si O Hf Hf O Hf O O O Hf O O Hf O O O O O O Hf Hf Hf O O O O Hf O Hf Hf O O Hf Hf O O Hf O Hf Hf O Hf O Hf O Hf O O O O O Hf O O Hf O O O Hf O O O O O O O O O O O Hf O Hf Li La O La O O Li O Li O O Li La La O O", "tags": "1101100101110010011011110110010001000101000001111001001000110110100010101112221221122122211212112222111212211222211211112211221211212112212211121111111111111111", "positions_angstrom": [[5.892, 1.205, 15.592], [3.402, 6.861, 9.504], [6.627, 9.704, 5.187], [7.035, 3.918, 14.519], [6.822, 6.883, 11.685], [6.718, 4.893, 7.381], [4.509, 2.993, 8.094], [5.878, 2.939, 8.956], [7.6, 8.615, 7.479], [1.354, 6.08, 12.441], [7.66, 4.514, 10.037], [6.074, 2.552, 14.638], [5.556, 5.339, 5.044], [1.045, 4.351, 5.704], [3.837, 9.62, 9.602], [8.348, 3.036, 8.044], [1.243, 9.675, 5.318], [5.447, 1.727, 17.112], [2.987, 8.286, 10.213], [0.204, 8.68, 6.094], [4.548, 0.332, 15.276], [6.946, 8.557, 11.824], [3.738, 4.115, 15.613], [10.47, 6.46, 9.012], [4.457, 6.346, 7.163], [6.827, 9.095, 10.219], [4.572, 5.542, 15.51], [7.862, 9.688, 6.264], [9.864, 2.401, 6.007], [3.807, 5.916, 13.795], [4.021, 10.445, 8.204], [7.293, 3.114, 5.596], [2.915, 6.08, 5.071], [2.385, 5.278, 13.41], [3.371, 5.82, 8.226], [4.822, 3.277, 6.514], [7.117, 3.914, 8.625], [9.303, 8.754, 9.676], [1.555, 5.878, 5.96], [7.82, 6.04, 10.716], [3.652, 4.265, 8.644], [3.831, 10.454, 5.083], [1.917, 5.953, 7.541], [3.85, 1.557, 8.293], [6.113, 4.17, 6.042], [1.732, 2.508, 12.705], [7.674, 6.811, 9.279], [2.4, 1.204, 12.126], [8.402, 8.928, 12.448], [1.891, 1.73, 5.936], [5.171, 9.845, 7.222], [0.447, 3.203, 11.914], [8.015, 0.734, 6.752], [0.844, 2.901, 6.441], [0.184, 8.789, 15.393], [9.223, 9.119, 5.586], [2.683, 10.059, 7.368], [0.941, 3.118, 8.054], [0.121, 8.037, 9.016], [7.79, 8.406, 9.102], [2.395, 0.167, 5.881], [3.099, 8.536, 11.779], [5.791, 9.138, 12.755], [8.362, 2.306, 6.573], [1.361, 8.478, 9.994], [4.749, 7.971, 5.164], [0.517, 7.113, 5.703], [4.431, 6.442, 5.549], [9.842, 7.671, 14.579], [0.293, 8.938, 7.701], [7.601, 4.105, 13.036], [5.069, 9.499, 5.623], [6.04, 5.146, 14.908], [6.499, 2.158, 18.862], [8.774, 0.358, 17.124], [3.731, 9.073, 21.137], [4.848, 7.324, 21.426], [6.213, 0.321, 22.898], [0.1, 2.633, 16.951], [3.729, 5.578, 21.137], [4.846, 0.323, 21.423], [9.945, 10.265, 15.489], [2.342, 7.129, 18.753], [7.512, 9.067, 22.526], [3.731, 2.075, 21.135], [10.354, 7.383, 19.308], [8.981, 5.57, 21.138], [6.257, 2.067, 20.94], [8.656, 0.317, 22.948], [10.382, 5.552, 17.324], [9.043, 7.192, 17.734], [2.263, 9.071, 22.53], [1.142, 5.467, 18.863], [3.407, 3.825, 22.95], [2.159, 3.948, 18.085], [5.188, 3.777, 19.32], [8.656, 3.816, 22.947], [4.846, 3.826, 21.423], [8.661, 7.319, 22.954], [7.508, 2.066, 22.524], [3.898, 0.324, 17.622], [7.629, 7.275, 19.184], [2.74, 9.16, 17.262], [2.26, 2.074, 22.526], [4.016, 7.527, 17.675], [0.964, 3.824, 22.899], [8.983, 9.067, 21.137], [1.281, 9.068, 18.714], [5.261, 9.135, 17.446], [10.1, 7.319, 21.429], [10.096, 3.818, 21.424], [1.012, 9.062, 20.946], [7.511, 5.568, 22.526], [2.369, 0.343, 19.107], [6.652, 9.07, 18.891], [3.412, 7.326, 22.956], [1.174, 2.017, 18.652], [7.804, 5.663, 17.279], [9.271, 5.968, 11.442], [7.625, 0.322, 18.946], [6.259, 9.065, 20.942], [6.219, 7.319, 22.9], [1.904, 3.408, 16.021], [10.377, 3.744, 19.306], [6.214, 3.822, 22.898], [2.26, 5.574, 22.529], [5.074, 0.422, 19.317], [1.007, 2.067, 20.942], [7.67, 3.895, 19.056], [8.98, 3.93, 17.467], [6.258, 5.569, 20.941], [4.986, 5.689, 17.249], [1.009, 5.568, 20.944], [7.268, 0.362, 15.58], [7.995, 2.166, 17.365], [3.407, 0.325, 22.948], [8.98, 2.066, 21.134], [1.49, 9.115, 14.46], [0.969, 7.318, 22.905], [0.965, 0.323, 22.899], [8.116, 8.93, 17.307], [6.354, 5.483, 18.808], [5.134, 7.3, 19.335], [10.097, 0.318, 21.424], [4.384, 3.338, 13.897], [3.921, 8.764, 14.031], [8.419, 3.91, 15.405], [0.122, 8.136, 12.355], [1.399, 4.955, 14.717], [2.825, 3.788, 12.772], [1.208, 0.603, 15.018], [10.392, 0.282, 18.63], [8.085, 9.703, 14.255], [0.274, 8.365, 16.982], [2.446, 1.622, 16.925], [3.496, 0.05, 11.385], [0.128, 4.338, 9.754], [9.752, 4.707, 13.485], [1.344, 2.312, 14.313], [4.073, 7.147, 15.703]]}, "structure_after_r2SCAN": {"cell_angstrom": [10.5, 10.5, 28.0], "elements": "Si O O Si O O Si O O O O O O O O O O O Si Si O Si O O O O Si Si O O Si O O Si Si O Si O Si Si O O O O Si Si O O O O O O O Si Si O O O Si Si Si O O Si O O O Si O O O Si O Hf Hf O Hf O O O Hf O O Hf O O O O O O Hf Hf Hf O O O O Hf O Hf Hf O O Hf Hf O O Hf O Hf Hf O Hf O Hf O Hf O O O O O Hf O O Hf O O O Hf O O O O O O O O O O O Hf O Hf Li La O La O O Li O Li O O Li La La O O", "tags": "1101100101110010011011110110010001000101000001111001001000110110100010101112221221122122211212112222111212211222211211112211221211212112212211121111111111111111", "positions_angstrom": [[5.604, 0.829, 15.324], [3.434, 6.84, 9.5], [6.627, 9.704, 5.187], [6.797, 3.501, 14.273], [6.687, 6.792, 11.608], [6.718, 4.893, 7.381], [4.509, 2.993, 8.094], [5.88, 2.924, 8.933], [7.6, 8.615, 7.479], [1.328, 5.681, 12.046], [7.576, 4.49, 10.047], [5.821, 2.138, 14.327], [5.556, 5.339, 5.044], [1.045, 4.351, 5.704], [3.814, 9.607, 9.596], [8.348, 3.036, 8.044], [1.243, 9.675, 5.318], [5.154, 1.287, 16.853], [2.984, 8.255, 10.167], [0.204, 8.68, 6.094], [4.246, -0.024, 14.992], [6.874, 8.451, 11.771], [3.499, 3.553, 15.38], [10.447, 6.446, 9.028], [4.457, 6.346, 7.163], [6.774, 9.04, 10.189], [4.287, 5.004, 15.237], [7.862, 9.688, 6.264], [9.864, 2.401, 6.007], [3.702, 5.173, 13.48], [4.021, 10.445, 8.204], [7.293, 3.114, 5.596], [2.915, 6.08, 5.071], [2.199, 4.759, 13.058], [3.371, 5.82, 8.226], [4.822, 3.277, 6.514], [7.117, 3.914, 8.625], [9.29, 8.728, 9.661], [1.555, 5.878, 5.96], [7.744, 5.996, 10.669], [3.652, 4.265, 8.644], [3.831, 10.454, 5.083], [1.917, 5.953, 7.541], [3.85, 1.557, 8.293], [6.113, 4.17, 6.042], [1.221, 2.103, 12.498], [7.66, 6.785, 9.243], [1.596, 0.744, 11.786], [8.36, 8.768, 12.343], [1.891, 1.73, 5.936], [5.171, 9.845, 7.222], [-0.009, 3.018, 11.898], [8.015, 0.734, 6.752], [0.844, 2.901, 6.441], [-0.085, 8.281, 15.156], [9.223, 9.119, 5.586], [2.683, 10.059, 7.368], [0.941, 3.118, 8.054], [0.104, 8.013, 8.986], [7.775, 8.381, 9.09], [2.395, 0.167, 5.881], [3.055, 8.444, 11.741], [5.755, 9.003, 12.757], [8.362, 2.306, 6.573], [1.372, 8.443, 9.93], [4.749, 7.971, 5.164], [0.517, 7.113, 5.703], [4.431, 6.442, 5.549], [9.693, 7.089, 14.326], [0.293, 8.938, 7.701], [7.381, 3.853, 12.836], [5.069, 9.499, 5.623], [5.822, 4.705, 14.764], [6.211, 1.672, 18.601], [8.463, -0.154, 16.89], [3.411, 8.565, 20.855], [4.528, 6.816, 21.144], [5.893, -0.187, 22.616], [-0.183, 2.143, 16.692], [3.409, 5.07, 20.856], [4.526, -0.185, 21.141], [9.606, 9.728, 15.208], [2.025, 6.644, 18.455], [7.192, 8.559, 22.245], [3.411, 1.567, 20.854], [10.038, 6.869, 19.038], [8.661, 5.062, 20.856], [5.937, 1.559, 20.658], [8.336, -0.191, 22.667], [10.087, 5.07, 17.019], [8.715, 6.705, 17.486], [1.943, 8.563, 22.249], [0.826, 4.991, 18.584], [3.087, 3.317, 22.668], [1.855, 3.486, 17.824], [4.875, 3.273, 19.036], [8.336, 3.308, 22.666], [4.526, 3.318, 21.142], [8.341, 6.811, 22.673], [7.188, 1.558, 22.242], [3.591, -0.15, 17.345], [7.305, 6.79, 18.93], [2.438, 8.69, 16.98], [1.94, 1.566, 22.244], [3.683, 7.022, 17.363], [0.644, 3.316, 22.618], [8.663, 8.559, 20.855], [0.988, 8.584, 18.449], [4.943, 8.617, 17.078], [9.78, 6.811, 21.147], [9.776, 3.31, 21.142], [0.692, 8.554, 20.664], [7.191, 5.06, 22.245], [2.072, -0.148, 18.839], [6.301, 8.562, 18.588], [3.092, 6.818, 22.675], [0.878, 1.533, 18.374], [7.504, 5.165, 17.042], [9.172, 5.938, 11.427], [7.308, -0.202, 18.673], [5.939, 8.557, 20.66], [5.899, 6.811, 22.618], [1.642, 2.942, 15.76], [10.067, 3.26, 19.028], [5.894, 3.314, 22.616], [1.94, 5.066, 22.248], [4.771, -0.118, 19.024], [0.687, 1.559, 20.66], [7.357, 3.41, 18.813], [8.694, 3.429, 17.235], [5.938, 5.061, 20.66], [4.674, 5.217, 16.976], [0.689, 5.06, 20.662], [6.965, -0.031, 15.355], [7.731, 1.666, 17.163], [3.087, -0.183, 22.666], [8.66, 1.558, 20.852], [1.234, 8.676, 14.261], [0.649, 6.81, 22.623], [0.645, -0.185, 22.617], [7.774, 8.42, 17.022], [6.035, 4.988, 18.535], [4.797, 6.821, 19.038], [9.777, -0.19, 21.142], [4.148, 3.058, 13.503], [3.853, 8.405, 13.927], [8.154, 3.417, 15.19], [0.05, 7.946, 12.148], [1.23, 4.509, 14.387], [2.488, 3.228, 12.416], [0.846, 0.132, 14.745], [10.091, -0.217, 18.352], [7.924, 9.629, 13.991], [-0.036, 7.882, 16.741], [2.161, 1.159, 16.677], [3.118, -0.016, 11.346], [0.248, 4.318, 9.863], [9.446, 4.662, 13.484], [1.041, 1.848, 14.119], [3.632, 6.56, 15.383]]}, "run_times": ["melt and quench of 2 cells with the learned potential PET-MAD, 64 runs (160 atoms): 3,018 to 5,734 s each on 4 vCPUs (AMD EPYC, Intel Xeon).", "r²SCAN relaxation, 128 runs (160 atoms): 147 to 932 s each on 16 vCPUs (AMD EPYC, Intel Xeon).", "HSE06 single point, 4 runs (160 atoms): 391 to 880 s each on 16 vCPUs (AMD EPYC, Intel Xeon)."]}